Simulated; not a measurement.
{"film": "amorphous Ga–Sn–Zn oxide (Ga:Sn:Zn = 1:2:4)", "defect": "an oxygen vacancy", "series": "Oxygen vacancies in amorphous Ga–Sn–Zn oxide (Ga:Sn:Zn = 1:2:4), from site to site", "method": "Plane-wave PAW DFT in our DFT code, at the one k-point (¼, ¼, ¼) and at the film's own fixed lattice. r²SCAN found the structures, with the middle of a smooth cutoff at 330 eV in the searches and then at 540 eV. HSE06, DD-PBE0 and HISS are single points at those structures, at 510 eV. DD-PBE0 has 1/ε∞ = 0.275 of exact exchange, by the film's calculated ε∞, and HISS is a double range-separated hybrid. An even number of electrons was relaxed without spin, and then tested for a lower magnetic state in r²SCAN, but in the hybrids only at saddles with a narrow gap. \"HSE06, relaxed\" is no single point, but has each structure converged again in HSE06. At each charge DFT relaxed starting structures about the site, and for a full shell that stayed there a learned potential proposed more. The lowest form at the site was taken, which needn't be the lowest in the cell. Where hops were searched, it then settled, step by step, into any lower minimum that it reaches with its electrons kept, either over less than 0.2 eV or, if that minimum is no hop away, by a way no higher than its lowest hop. Values are for the settled form unless they say otherwise. A vacancy lies at that O site of the perfect film which is left over when all O are matched to those by the least movement, so it can move while trapped electrons stay on some of the same metals. An ionised one often settles at another site, and its main level then includes that move. Annealing, which wasn't done, would let an ionised one find lower sites and the glass close up further about it, and so raise its levels. Where no other start held two electrons, some moved metals or an O by 1 to 3 Å to make room for them, and how fast such a form arises is unknown. A formation energy has the Fermi level at the conduction edge, counts O from ½O₂ and H from ½H₂ at rest, and has Kumagai and Oba's correction for a charge's images. A level (q/q′) is the Fermi level at which those charges tie. Levels are counted from the same method's conduction edge in the perfect cell, with its atoms at rest, so a negative one is in the gap and a positive one in the band. That edge is at Γ, from a 2×2×2 mesh. Electrons that spread over more than a quarter of the atoms are the band's, and give no value. Atoms' shares and charges, lengths and harmonic wavenumbers are r²SCAN's. A free energy adds the ideal gas and three modes for each atom that comes or goes, and no other change in the film's vibrations or edges. To see whether the glass itself had relaxed, each full shell's form was undone, with any missing O put back in the best of up to 25 holes. A form one hop away wasn't, and may include such a gain. It's the end of one of the lowest few hops, and others may end lower. A metal counts as bonded to O and to H within 2.35 and 2.2 Å for Ga, 2.6 and 2.35 Å for Sn and 2.5 and 2.25 Å for Zn. A bond to O is broken or made if it passes that by 0.15 Å on both sides. Coordinates are in Å from the O, the vacant site, the H or the middle of two H.", "film's_making": "The film is modelled by 6 cubic and periodic cells of 165 atoms, with no surface and no hydrogen of their own. They're fully oxidised (Ga at +3, Sn at +4, Zn at +2), so no cation dopes them, and they have no carriers. A learned potential cooled each from a melt, at 30 K/ps from 1,900 to 700 K, at no pressure. Its cations began mixed at random, and cells so small can't show whether they would separate. r²SCAN relaxed the cells to zero pressure, though a cube keeps a shear stress, mostly of 1 to 2 GPa, and aged them: it put a vacancy (neutral, and +2) or a proton at each O, or a hydride beside each metal atom, relaxed, undid that and relaxed again, and kept forms that were over 0.04 eV lower with no O–O or metal–metal bond. A wider search can still find lower ones. A sputtered or ALD film isn't made so, and its structure may differ.", "known_errors": "A random sample of defects was repeated, across some tens of amorphous oxides of In or Sn with various other cations. At the same structures, 34 r²SCAN levels differed in VASP by 0.03 eV, and 70 formation energies by 0.05 (root mean squares; 2 and 4% of the gap). From each method's conduction edge, 136 levels lay on average 0.53 eV higher in r²SCAN than in the RPA with G₀W₀'s edge, and 0.38 higher in HSE06 (20 and 14% of G₀W₀'s gap). DD-PBE0's and HISS's differed from the RPA's by 2 and 4% of it (root mean squares), though their gaps are 19 and 23% wider. None of those was a one-electron level, or that of a hydroxyl's own search. The following tests are of the same methods in amorphous In–Ga–Zn oxides, and not in this film. At 34 sites r²SCAN's search was repeated with twice the effort and another seed. Of their 60 forms, 49 kept their energy within 0.05 eV. Seven came out lower, by up to 0.4 eV (about 30% of r²SCAN's gap), and four higher, by up to 0.75. Forms in five compositions were relaxed again in cells eight times as large, in r²SCAN at the lower cutoff and with no new search. Some bare vacancies then gave their electrons to the band, and fell by 0.4 to 1.5 eV (30% of r²SCAN's gap or more), so the small cell can hold forms that a film wouldn't. They were all three neutral ones whose filled level lay within 0.3 eV of the conduction edge, three of 13 from there to 0.7, and seven of nine at +1 within 0.6, but none of 13 deeper forms. With electrons kept at the defect, 39 levels moved by 0.05 eV (root mean square; 4% of that gap), and 81 formation energies by 0.06, but 20 others, in which more than five atoms move over 0.5 Å, by 0.18 (15%). Where the ionised vacancy barely stays at its site, how far it settles depends on the search. ", "lab_check": "Nothing that this method gives for defects in this film has been checked against measurements. Against six measured amorphous oxides with Sn or Mg, HSE06's gaps were on average 31% too narrow, and HISS's and DD-PBE0's 12 and 15% off (root mean squares). What follows is of the same method in oxides of In, Ga and Zn alone. We found no measured thermodynamic level or formation energy of this defect in an amorphous film, so those and their trends with composition are unchecked. In crystalline ZnO, each method makes the vacancy deep, with no stable +1 charge, as is observed. Its filled level's depth there was 32% (1.0 eV) less than its absorption peak's energy in HSE06, which misses our bar of 0.8 eV, and 9 to 11% less in DD-PBE0 and HISS. With no bar set, 53 neutral vacancies' filled levels in amorphous InGaZnO₄ were compared with the mean optical depths of states in two sorts of transistor, which were put down to vacancies only by comparison with DFT. On average HSE06's were 17 and 31% too shallow, DD-PBE0's 36 and 13% too deep, and HISS's within 15%. HSE06's gap of amorphous InGaZnO₄ is 21% under measured ones, and DD-PBE0's and HISS's are 8 to 9% over.", "cell": {"atoms": "Ga10 Sn20 Zn40 O95", "side_Å": 12.68, "film's_density_g/cm³": 5.86}, "site": "cell 6, site 151 (GaSnZn2), an O that was chosen at random, apart from its cell's others, but its defect then led to a lower form of the cell, in which it needn't be a typical one", "that_O_in_the_perfect_film": {"its_metals_(and_how_many_O_each_has)": "Ga at 1.96 Å (4 O), Zn at 2.01 Å (5 O), Zn at 2.06 Å (5 O), Sn at 2.17 Å (6 O)", "Bader_charge_e": -1.31, "electron's_potential_energy_over_the_mean_at_O_eV": -0.01, "atoms_within_3.5_Å_xyz": "O 0.00 0.00 0.00; Ga 0.79 -1.68 -0.63; Zn 1.78 0.50 0.79; Zn -0.63 0.47 -1.91; Sn -1.70 -1.01 0.90; O -2.06 -0.90 -1.17; O -0.17 -2.53 0.66; O 2.38 -0.85 -0.84; O -2.34 0.95 1.20; Zn -0.85 1.89 2.11; O 1.19 1.56 2.34; O -1.09 -1.03 2.87; O 0.23 -2.27 -2.31; O 2.63 1.96 -0.35; O 0.87 1.02 -3.04; O -1.99 1.96 -1.84; Zn 2.63 0.87 -2.04"}, "cell's_gap_eV": {"r²SCAN": 1.31, "HSE06": 2.46, "DD-PBE0": 3.41, "HISS": 3.36, "HSE06, relaxed": 2.51}, "calculated_static_permittivity_in_the_correction": 13.1, "charges": [{"charge": "+2", "starting_structures": "30", "film's_change": {"furthest_move": "Zn by 1.22 Å", "move_over_0.5_Å": "3 Zn and 1 O", "bonds_broken": "3 Zn–O", "bonds_made": "1 Ga–O and 4 Zn–O"}, "atoms_within_3.5_Å_xyz": "O -1.15 -0.84 -0.92; Ga 0.55 -1.76 -0.77; O 2.01 -0.67 -0.68; Zn 2.02 0.47 0.96; Sn -1.82 -1.23 1.02; Zn -0.86 0.58 -2.24; O -0.04 -2.44 0.82; O -2.29 0.80 1.22; O 1.08 1.47 2.27; Zn -0.92 1.91 2.15; O 2.62 1.97 -0.33; O 0.82 1.02 -3.12; O -1.20 -1.17 2.94; Zn 2.54 0.95 -2.05; O 0.32 -2.42 -2.46; O -2.05 2.08 -1.88", "formation_energy_eV": {"r²SCAN": 2.68, "HSE06": 2.89, "DD-PBE0": 3.75, "HISS": 4.01, "HSE06, relaxed": 2.96}, "of_which_the_images'_correction_in_r²SCAN_eV": 0.38}, {"charge": "+1", "starting_structures": "8, of which 8 gave electrons to the conduction band", "no_form": "r²SCAN found none here, and the hybrids weren't tried."}, {"charge": "0", "starting_structures": "41, of which 19 gave electrons to the conduction band", "trapped_electrons": {"of_the_highest_filled_level": "Zn with 3 O has 19% (and gains 0.47 e), Sn with 5 O has 15% (and gains 0.55 e)", "closest_of_those_metals": "Zn–Sn at 2.98 Å, against 3.80 in the perfect film"}, "film's_change": {"furthest_move": "Ga by 0.87 Å", "move_over_0.5_Å": "1 Ga, 3 Zn and 2 O", "bonds_broken": "3 Zn–O", "bonds_made": "1 Ga–O, 1 Sn–O and 3 Zn–O"}, "atoms_within_3.5_Å_xyz": "Zn 1.09 0.57 0.41; Sn -1.49 -0.83 0.86; Zn -0.65 0.38 -2.22; O 2.07 -0.91 -0.70; O -1.91 -0.79 -1.24; O 0.05 -2.58 0.70; O -2.31 1.09 1.14; Ga 1.09 -2.50 -0.77; O 1.19 1.51 2.23; O 2.33 1.96 -0.44; Zn -0.87 2.03 2.16; O -0.98 -1.11 2.87; O 0.19 -2.15 -2.40; O -1.95 1.95 -1.87; Zn 2.54 0.92 -2.12; Zn 0.78 -1.92 2.79; O 0.87 0.96 -3.23", "trapped_electrons'_Kohn–Sham_level_eV": {"r²SCAN": -0.34, "HSE06": -0.81, "DD-PBE0": -1.61, "HISS": -1.19, "HSE06, relaxed": -1.07}, "formation_energy_eV": {"r²SCAN": 3.68, "HSE06": 3.53, "DD-PBE0": 3.62, "HISS": 4.08, "HSE06, relaxed": 3.51}}], "level_(+2/0)_from_the_conduction_edge_eV": {"r²SCAN": 0.5, "HSE06": 0.32, "DD-PBE0": -0.06, "HISS": 0.04, "HSE06, relaxed": 0.28}, "stable_charge_at_the_conduction_edge,_before_any_hop": {"r²SCAN": "+2", "HSE06": "+2", "DD-PBE0": "0", "HISS": "+2", "HSE06, relaxed": "+2"}, "those_methods_agree_on_it": false, "notes": ["Adding this defect and undoing it lowered the cell by 0.48 eV in r²SCAN, so the search began again from the lower cell, in which the chosen O may have moved, and all values are counted from that.", "At charge 0, r²SCAN's search found a way under 0.2 eV high on which it gives electrons to the conduction band."], "note_on_the_runs": "A run of rough relaxations has up to four, with the time of all and the steps of the longest.", "run_times": ["rough r²SCAN relaxations of a search, in our DFT code, 100 runs (164 to 165 atoms): 55 to 1,811 s each on 4 vCPUs (AMD EPYC, Intel Xeon).", "relaxations with a learned potential, and not DFT, 5 runs (164 atoms): 4 to 9 s each on one shared H100.", "r²SCAN relaxation and single point, in our DFT code, 8 runs (164 to 165 atoms): 169 to 396 s each on 8 vCPUs (AMD EPYC, Intel Xeon).", "single points in HSE06, DD-PBE0, HISS, with the search for lower states, in our DFT code, 3 runs (164 to 165 atoms): 665 to 1,317 s each on 16 vCPUs (AMD EPYC, Intel Xeon).", "HSE06 relaxation and single point, in our DFT code, 3 runs (164 to 165 atoms): 355 to 694 s each on 16 vCPUs (AMD EPYC, Intel Xeon).", "the molecule O₂ in each method, in our DFT code (2 atoms): 256 s on 8 vCPUs (AMD EPYC).", "r²SCAN force constants by finite differences, in our DFT code (165 atoms): 234 s on 8 vCPUs (AMD EPYC).", "single points in r²SCAN, HSE06, DD-PBE0, HISS, with the search for lower states, in our DFT code (165 atoms): 2,509 s on 32 vCPUs (AMD EPYC).", "single points in HSE06, with the search for lower states, in our DFT code (165 atoms): 42 s on one H100."]}